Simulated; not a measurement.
{"formula": "C14H34B18CoOS4", "space_group": "P1", "property": "effective masses", "method": {"name": "r²SCAN+rVV10 without spin–orbit coupling or phonons, as the bare bands' conductivity masses, averaged over each edge's carriers at 300 K", "program": "The DFT code and BoltzTraP2 26.3.1"}, "notes": ["A carrier's mass is the harmonic mean over directions.", "The distance to the next band is the least at one k-point, among the states within 0.1 eV of the edge.", "A density-of-states mass is that of one band with both spins which would hold as many carriers.", "The moments are held in their order, which a real crystal may have lost at 300 K. Another order, even of nearly the same energy, can halve or double a heavy mass.", "Values are capped at 50 mₑ. A heavier mass is only rough, and the interpolation's noise can make it far too light.", "Coordinates of k are in the reciprocal axes of the conventional cell.", "The remaining notes are on the crystal's structure and ground state.", "r²SCAN+rVV10 can choose the wrong magnetic order, or give one to a crystal that really has none."], "caution": "Some of these results are doubtful; see the notes after them.", "structure": {"cell": {"a": 6.908, "b": 9.574, "c": 10.955, "alpha": 73.13, "beta": 84.73, "gamma": 76.43}, "sites": [["Co", "1a", -0.0021, -0.0002, 0.0018], ["H", "1a", 0.0238, 0.2077, 0.2909], ["H", "1a", 0.0646, 0.3073, 0.639], ["H", "1a", 0.1079, 0.6076, 0.6002], ["H", "1a", 0.1464, 0.6942, 0.1027], ["H", "1a", 0.1613, 0.8875, 0.4674], ["H", "1a", 0.1726, 0.1859, 0.0516], ["H", "1a", 0.2357, 0.8285, 0.883], ["H", "1a", 0.2853, 0.9946, 0.6444], ["H", "1a", 0.243, 0.3062, 0.4447], ["H", "1a", 0.2725, 0.1025, 0.847], ["H", "1a", 0.2872, 0.4423, 0.6008], ["H", "1a", 0.3239, 0.6173, 0.5022], ["H", "1a", 0.3778, 0.9238, 0.049], ["H", "1a", 0.4093, 0.7128, 0.2851], ["H", "1a", 0.4261, 0.0308, 0.2408], ["H", "1a", 0.3987, 0.1462, 0.4128], ["H", "1a", 0.4887, 0.2416, 0.5031], ["H", "1a", 0.5141, 0.7645, 0.4895], ["H", "1a", 0.5583, 0.1117, 0.0524], ["H", "1a", 0.6212, 0.8482, 0.5824], ["H", "1a", 0.5762, 0.9821, 0.7461], ["H", "1a", 0.6192, 0.3033, 0.7019], ["H", "1a", 0.677, 0.3899, 0.4876], ["H", "1a", 0.7069, 0.8625, 0.1626], ["H", "1a", 0.7263, 0.5593, 0.384], ["H", "1a", 0.7572, 0.6836, 0.5485], ["H", "1a", 0.7348, 0.9912, 0.3753], ["H", "1a", 0.7516, 0.2036, 0.1143], ["H", "1a", 0.8399, 0.7772, 0.96], ["H", "1a", 0.8542, 0.1128, 0.5342], ["H", "1a", 0.8922, 0.3875, 0.3877], ["H", "1a", 0.9118, 0.3082, 0.8908], ["H", "1a", 0.9803, 0.6775, 0.3715], ["H", "1a", 0.9962, 0.7924, 0.7089], ["B", "1a", 0.0141, 0.7909, 0.3018], ["B", "1a", 0.0023, 0.2024, 0.701], ["B", "1a", 0.0379, 0.0953, 0.262], ["B", "1a", 0.1001, 0.8008, 0.1426], ["B", "1a", 0.1211, 0.911, 0.359], ["B", "1a", 0.1319, 0.0219, 0.6994], ["B", "1a", 0.2617, 0.807, 0.2584], ["B", "1a", 0.2763, 0.9931, 0.2357], ["B", "1a", 0.7257, 0.011, 0.7684], ["B", "1a", 0.7283, 0.0823, 0.903], ["B", "1a", 0.7512, 0.1984, 0.7421], ["B", "1a", 0.8556, 0.9007, 0.1723], ["B", "1a", 0.8729, 0.9712, 0.3043], ["B", "1a", 0.8701, 0.8955, 0.901], ["B", "1a", 0.8743, 0.0912, 0.1472], ["B", "1a", 0.8853, 0.0885, 0.6441], ["B", "1a", 0.9109, 0.1992, 0.8594], ["B", "1a", 0.9623, 0.9037, 0.7419], ["C", "1a", 0.1046, 0.9165, 0.8533], ["C", "1a", 0.1192, 0.0908, 0.1128], ["C", "1a", 0.1275, 0.0867, 0.8305], ["C", "1a", 0.2454, 0.9274, 0.1105], ["C", "1a", 0.2676, 0.5606, 0.5948], ["C", "1a", 0.374, 0.5773, 0.7], ["C", "1a", 0.3968, 0.2568, 0.4227], ["C", "1a", 0.4734, 0.3514, 0.3031], ["C", "1a", 0.4826, 0.5272, 0.9303], ["C", "1a", 0.5046, 0.4785, 0.0617], ["C", "1a", 0.5224, 0.6514, 0.6894], ["C", "1a", 0.6078, 0.7414, 0.5709], ["C", "1a", 0.6211, 0.4264, 0.2906], ["C", "1a", 0.7348, 0.4412, 0.3936], ["O", "1a", 0.5417, 0.1159, 0.965], ["S", "1a", 0.3079, 0.4844, 0.8536], ["S", "1a", 0.3598, 0.3687, 0.1626], ["S", "1a", 0.6277, 0.6387, 0.8311], ["S", "1a", 0.68, 0.523, 0.1365]], "relaxed_in": "r²SCAN+rVV10", "starting_structure": "a measured one from the Crystallography Open Database"}, "values": {"electron_mass_mₑ": 5.4, "electron_masses_by_direction_mₑ": {"along a": 1.8, "at 7° from the normal to the ac plane": "over 50", "at 9° from c": "over 50"}, "electron_density_of_states_mass_mₑ": 5.0, "effective_density_of_conduction_states_at_300_K_per_cm3": 2.8e+20, "conduction_bottom_at": "zone-boundary point k = (0.5, 0.5, 0)", "distance_to_the_next_conduction_band_of_its_spin_eV": 1.48, "distance_to_the_conduction_bottom_of_the_other_spin_eV": 1.57, "hole_mass_mₑ": 5.1, "hole_masses_by_direction_mₑ": {"along a": 1.7, "at 14° from b": "over 50", "normal to the ab plane": "over 50"}, "hole_density_of_states_mass_mₑ": 4.4, "effective_density_of_valence_states_at_300_K_per_cm3": 2.3e+20, "valence_top_at": "zone-boundary point k = (0, 0, 0.5)", "distance_to_the_next_valence_band_of_its_spin_eV": 0.79, "distance_to_the_valence_top_of_the_other_spin_eV": 0.87}, "ground_state": {"method": "r²SCAN+rVV10", "program": "dft", "energy_above_hull_meV_per_atom": 202, "magnetic_order": "ferromagnetic", "kind_of_order_is_decided_in_this_method": false}, "notes_on_the_results": {"notes": ["Electrons, whose edge lies at the zone-boundary point k = (0.5, 0.5, 0): 1.80 mₑ along a, 950 at 7° from the normal to the ac plane and 2200 at 9° from c, with a harmonic mean of 5.37. Their density-of-states mass, that of one band with both spins which would hold as many carriers as all their valleys do, is 4.97 mₑ. At the edge's own wavevector, the next band of its spin lies 1.58 eV higher. Among the states within 0.1 eV of the edge, that vertical distance falls to about 1.48 eV. The other spin's edge lies about 1.57 eV higher.", "Holes, whose edge lies at the zone-boundary point k = (0, 0, 0.5): 1.74 mₑ along a, 110 at 14° from b and 1100 normal to the ab plane, with a harmonic mean of 5.13. Their density-of-states mass, that of one band with both spins which would hold as many carriers as all their valleys do, is 4.39 mₑ. At the edge's own wavevector, the next band of its spin lies 0.88 eV lower. Among the states within 0.1 eV of the edge, that vertical distance falls to about 0.79 eV. The other spin's edge lies about 0.87 eV lower.", "The gap of these bands, 0.28 eV, is well under HSE06's, 0.83, so their edges may be other states than the real ones, or have other shapes.", "The remaining notes are on the crystal's structure and ground state.", "Its volume ends 6% smaller than in the measured structure from which it began. The calculation leaves out thermal and zero-point expansion.", "In r²SCAN+rVV10, a gap as narrow as this crystal's is often half the real one, or less."], "on_the_method": {"known_error": "We have no test on magnets or on crystals of molecules or on bands as narrow as its electrons' and holes', whose masses depend strongly on the functional, and whose real carriers often hop as small polarons."}}, "run_times": {"this_property": ["r²SCAN+rVV10 single point with band energies, 4 runs (72 atoms, 72 k-points, spin-polarised): from 1.8 min (bands at 46 k-points) to 5.1 min (bands at 320 k-points) on 16 vCPUs (AMD EPYC), summing to 15 min.", "BoltzTraP2, band interpolation and Boltzmann transport (72 atoms, 2 bands, 306 irreducible k-points): 2 s on 4 vCPUs (AMD EPYC).", "Together these used 3.9 vCPU-hours."]}}